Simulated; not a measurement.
{"formula": "SnF2", "space_group": "C2/c", "property": "relaxed structure and formation energy", "method": {"name": "r²SCAN", "program": "our DFT code", "known_error": "On oxides and halides in our tests, it missed measured formation enthalpies by 0.07 eV per atom and volumes by 1% on average. Its competing phases and elements may have used one too. Put on one zero, their energies agreed within 0.13 meV per atom in nine of ten, but about one magnetic run in fifty ended in another state."}, "notes": ["A learned potential took the relaxation's first steps, and DFT finished it. No distortion of lower symmetry was looked for, except any that an order of spins or orbitals brings, so the crystal may be unstable against one.", "The values with spin–orbit coupling rest on a further run, with no atom moved. All the others leave it out. In our tests on six compounds, our DFT code and VASP differed by 0.01 eV per atom on average in the coupling's effect on the formation energy.", "The hull is built from a list of measured and predicted phases of these elements, in the same method. Most of those were relaxed by a learned potential and then loosely by DFT, which in a few left the potential's cell as it was.", "A label such as Sn1 counts that element's sites, in the structure's order.", "The formation energy is relative to grey Sn and F₂ molecules.", "The gap of a halide in r²SCAN is typically 25 to 35% too narrow, by our tests."], "values": {"formation_energy_eV_per_atom": -2.402, "energy_above_hull_meV_per_atom": 0, "cohesive_energy_eV_per_atom": 4.07, "band_gap_eV": 3.4, "gap_is_direct": true, "least_direct_gap_eV": 3.4, "density_g_per_cm3": 4.93, "volume_Å3_per_atom": 17.59, "magnetic_order": "none", "formation_energy_with_spin_orbit_eV_per_atom": -2.391, "band_gap_with_spin_orbit_eV": 3.38, "least_direct_gap_with_spin_orbit_eV": 3.38, "dimensions_of_bonding": 3, "is_polar": false, "nearest_neighbours_Å": {"Sn–F": 2.06}, "neighbours": {"Sn1": "5 F at 2.06 to 2.45 Å", "Sn2": "5 F (3 at 2.09 to 2.15 and 2 at 2.62 to 2.84 Å) [SnF₃ trigonal pyramid; 1 more F at 3.23 Å]", "F1": "3 Sn (1 at 2.15, 1 at 2.29 and 1 at 2.84 Å, the nearest two 131° apart)", "F2": "2 Sn at 2.11 and 2.21 Å (171° apart)", "F3": "3 Sn (1 at 2.09, 1 at 2.45 and 1 at 2.62 Å)", "F4": "2 Sn at 2.06 and 2.36 Å (141° apart)"}, "shortest_distances_of_other_pairs_Å": {"Sn–Sn": 3.9}, "lowest_mixture_of_other_formulas": [{"formula": "Sn7F16", "space_group": "C2/c", "share_of_atoms": 0.958, "formation_energy_eV_per_atom": -2.487, "structure_is_by_analogy": true}, {"formula": "Sn", "share_of_atoms": 0.042}], "energy_above_that_mixture_meV_per_atom": -19}, "measured": ["Measured at an unlisted temperature: a = 13.353 Å, b = 4.907 Å, c = 13.786 Å and β = 109.29° (Denes et al., Journal of Solid State Chemistry 30, 335, 1979; COD 1523455). The relaxed volume is 0.9% smaller. In the measured cell, the relaxed fractional coordinates put every atom within 0.08 Å of its measured place.", "The measured enthalpy of formation is −2.322 eV per atom, at 298 K, by solution calorimetry, taken here to be of the form with space group C2/c (Hopkins and Nelson, Journal of the Chemical Society, Dalton Transactions, 1984).", "The measured span of the chemical-shift tensor of its Sn atoms is 990 ppm, at the wider of two tin sites, at room temperature, from NMR spinning-sideband intensities, on a commercial sample (Dorn et al., Nature Communications, 2023).", "A measured enthalpy of formation is usually for about 298 K, and from the elements in their standard states. It includes zero-point motion and the heat that the compound and its elements take up from 0 K, which a calculated formation energy leaves out.", "Measured: cohesive energy 3.81 eV per atom (heats of formation).", "Measured: density 4.87 g/cm³ (monoclinic, single crystal).", "Measured: density 4.85 g/cm³ (monoclinic).", "Measured: density 4.85 g/cm³ (293 K).", "Measured: formation enthalpy -649 kJ/mol (monoclinic).", "Measured: formation enthalpy -672.1 kJ/mol (at 298 K, by solution calorimetry).", "Measured: formation enthalpy -649 kJ/mol, or -2.24 eV/atom (monoclinic).", "Measured: volume 17.76 Å³/atom (diffraction)."], "structure": {"cell": {"a": 13.313, "b": 4.889, "c": 13.771, "beta": 109.55}, "sites": [["Sn", "8f", 0.1178, 0.0292, 0.1859], ["Sn", "8f", 0.1273, 0.489, 0.9415], ["F", "8f", 0.0278, 0.3172, 0.5814], ["F", "8f", 0.1144, 0.2147, 0.8196], ["F", "8f", 0.1784, 0.1588, 0.0424], ["F", "8f", 0.2376, 0.2447, 0.6932]], "relaxed_in": "r²SCAN", "before_relaxation": {"source": "a measured one from the Crystallography Open Database", "space_group": "C2/c", "cell": {"a": 13.353, "b": 4.907, "c": 13.786, "beta": 109.29}, "sites": [["Sn", "8f", 0.118, 0.0185, 0.1868], ["Sn", "8f", 0.1278, 0.4891, 0.943], ["F", "8f", 0.0295, 0.3286, 0.5847], ["F", "8f", 0.1161, 0.2211, 0.8208], ["F", "8f", 0.174, 0.1567, 0.0383], ["F", "8f", 0.239, 0.2436, 0.692]]}}, "notes_on_the_results": {"notes": ["Through its 5 F, Sn1 shares corners with 7 Sn (Sn–F–Sn 114 to 171°). Through its 5 F, Sn2 shares edges with 2 Sn, and corners with 5 Sn (Sn–F–Sn 114 to 171°).", "Another structure of this formula, one from our own calculations in space group Pbcn, lies 4 meV per atom below the crystal, which counts as a tie, and has nearly the same volume.", "The relaxed crystal is itself among the listed phases, one from the Materials Project, and the Materials Project or the COD lists a sample in its space group.", "No moments survive from a start with parallel spins.", "The band gap is direct, at the zone-boundary point k = (1, 0, 0). Here k is in the reciprocal axes of the conventional cell."]}, "run_times": {"relaxation_and_ground_state": ["Our DFT code, r²SCAN single point (24 atoms, 30 k-points, spin-polarised): 6 s on 16 vCPUs (AMD EPYC).", "Our DFT code, r²SCAN single point (24 atoms, 25 k-points): 11 s on 4 vCPUs (AMD EPYC).", "Our DFT code, r²SCAN relaxation, 2 runs (24 atoms): 10 s (30 k-points, 8 steps) and 14 s (120 k-points, 2 steps) on 16 vCPUs (AMD EPYC).", "Our DFT code, r²SCAN single point with band energies (24 atoms, 25 k-points, bands at 63 k-points): 10 s on 16 vCPUs (AMD EPYC).", "Our DFT code, r²SCAN single point with band energies (24 atoms, 25 k-points, bands at 5 k-points): 14 s on 4 vCPUs (AMD EPYC).", "Our DFT code, r²SCAN+SOC single point with band energies (24 atoms, 25 k-points, bands at 11 k-points): 21 s on 16 vCPUs (AMD EPYC).", "Together these used 18 vCPU-minutes."]}}